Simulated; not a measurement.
{"formula": "BaZn2Sb2", "space_group": "Pnma", "property": "phonon spectrum", "method": {"name": "harmonic phonons by finite displacements in r²SCAN+rVV10", "program": "The DFT code for the forces and phonopy 4.13 for the interpolation, with our own scripts for the force constants and sums", "known_error": "In our tests on crystals that r²SCAN makes metals without moments, the entropy at 298 K was typically 2% from the measured one and at worst 13% too low (13 crystals), the highest optical frequency at Γ, without any longitudinal shift, typically 4% and at worst 14% (14), and the zone's boundary wasn't tested."}, "notes": ["The force constants are from frozen waves at 8 distinct wavevectors, on a superlattice that is at least 8 Å across. The softest waves were calculated again with more k-points.", "The electrons are smeared by 0.15 eV, which weakens any anomaly that comes from the Fermi surface.", "On a superlattice under 10 Å across the displacements may be off by 5% or more, since it has few of the long waves on which they rest.", "The sums over the modes are given whether or not the crystal survives to each temperature, and leave out anharmonicity, thermal expansion and the electrons' part.", "The k-points can move a metal's low modes far: in our tests a denser mesh raised one by half in one metal, and made a large imaginary one real in another.", "An instability that the Fermi surface causes between the calculated wavevectors could be missed, as could a weak one to a uniform strain.", "The Debye temperature is that of a Debye spectrum with the same mean frequency, and can lie far from the usual one, which rests on the sound waves.", "The dispersion's lines are in the reciprocal axes of the conventional cell, and run from Γ up to the wave that doubles the primitive cell. A point with * is interpolated, which is least sure for the lowest branches, and can make a real mode imaginary. On a superlattice under 10 Å across, a low mode with * can be off by half or more, as one was in our test of HfVGe.", "Wavevectors q are in the reciprocal axes of the conventional cell.", "The values leave out spin–orbit coupling."], "caution": "Some of these results are doubtful; see the notes after them.", "values": {"has_imaginary_modes": false, "highest_frequency_cm-1": 201, "optical_frequencies_at_gamma_cm-1": [30, 40, 41, 43, 45, 47, 49, 49, 49, 53, 54, 56, 58, 64, 66, 69, 71, 73, 74, 78, 78, 80, 81, 85, 85, 87, 94, 97, 99, 107, 112, 119, 131, 134, 134, 137, 138, 139, 147, 155, 156, 157, 161, 161, 162, 166, 172, 174, 182, 184, 185, 185, 187, 187, 193, 195, 200], "frequencies_at_zone_boundary_cm-1": {"q = (1/2, 0, 0)": [25, 25, 29, 29, 38, 38, 44, 44, 46, 46, 49, 49, 50, 50, 52, 52, 70, 70, 72, 72, 73, 73, 76, 76, 76, 76, 85, 85, 90, 90, 104, 104, 115, 115, 124, 124, 132, 132, 136, 136, 140, 140, 156, 156, 161, 161, 163, 163, 175, 175, 179, 179, 185, 185, 187, 187, 189, 189, 195, 195], "q = (0, 0, 1/2)": [25, 25, 27, 27, 39, 39, 45, 45, 48, 48, 51, 51, 54, 54, 61, 61, 63, 63, 68, 68, 71, 71, 77, 77, 78, 78, 86, 86, 91, 91, 96, 96, 107, 107, 131, 131, 134, 134, 140, 140, 143, 143, 156, 156, 161, 161, 162, 162, 165, 165, 185, 185, 185, 185, 187, 187, 192, 192, 198, 198], "q = (1/2, 0, 1/2)": [33, 33, 34, 34, 36, 36, 37, 37, 44, 44, 47, 47, 60, 60, 65, 65, 68, 68, 71, 71, 74, 74, 76, 76, 78, 78, 78, 78, 90, 90, 91, 91, 112, 112, 126, 126, 136, 136, 140, 140, 142, 142, 156, 156, 159, 159, 162, 162, 178, 178, 181, 181, 185, 185, 187, 187, 192, 192, 192, 192], "q = (0, 1/2, 1/2)": [41, 41, 49, 49, 56, 56, 56, 56, 64, 64, 66, 66, 66, 66, 68, 68, 73, 73, 77, 77, 83, 83, 84, 84, 85, 85, 90, 90, 114, 114, 116, 116, 125, 125, 126, 126, 134, 134, 136, 136, 145, 145, 148, 148, 159, 159, 162, 162, 168, 168, 173, 173, 182, 182, 182, 182, 186, 186, 188, 188], "q = (1/2, 1/2, 1/2)": [45, 45, 45, 45, 55, 55, 55, 55, 65, 65, 65, 65, 71, 71, 71, 71, 72, 72, 72, 72, 83, 83, 83, 83, 87, 87, 87, 87, 116, 116, 116, 116, 126, 126, 126, 126, 136, 136, 136, 136, 145, 145, 145, 145, 161, 161, 161, 161, 170, 170, 170, 170, 181, 181, 181, 181, 188, 188, 188, 188], "q = (0, 1/2, 0)": [46, 46, 52, 52, 53, 53, 58, 58, 64, 64, 66, 66, 68, 68, 70, 70, 72, 72, 73, 73, 83, 83, 83, 83, 88, 88, 89, 89, 108, 108, 118, 118, 125, 125, 126, 126, 136, 136, 138, 138, 145, 145, 147, 147, 158, 158, 163, 163, 169, 169, 170, 170, 180, 180, 182, 182, 187, 187, 188, 188], "q = (1/2, 1/2, 0)": [49, 49, 49, 49, 56, 56, 56, 56, 62, 62, 62, 62, 66, 66, 66, 66, 75, 75, 75, 75, 82, 82, 82, 82, 90, 90, 90, 90, 115, 115, 115, 115, 124, 124, 124, 124, 138, 138, 138, 138, 146, 146, 146, 146, 161, 161, 161, 161, 169, 169, 169, 169, 181, 181, 181, 181, 188, 188, 188, 188]}, "dispersion_cm-1": {"(ζ, 0, 0)": {"ζ = 0": [0, 0, 0, 30, 40, 41, 43, 45, 47, 49, 49, 49, 53, 54, 56, 58, 64, 66, 69, 71, 73, 74, 78, 78, 80, 81, 85, 85, 87, 94, 97, 99, 107, 112, 119, 131, 134, 134, 137, 138, 139, 147, 155, 156, 157, 161, 161, 162, 166, 172, 174, 182, 184, 185, 185, 187, 187, 193, 195, 200], "ζ = 1/4*": [14, 16, 26, 33, 34, 38, 43, 44, 45, 46, 48, 49, 52, 53, 55, 60, 64, 70, 71, 71, 74, 75, 77, 77, 77, 79, 82, 87, 88, 91, 100, 104, 111, 113, 118, 131, 132, 134, 135, 138, 139, 143, 156, 157, 159, 161, 161, 165, 170, 174, 174, 182, 185, 185, 185, 187, 187, 193, 194, 198], "ζ = 1/2": [25, 25, 29, 29, 38, 38, 44, 44, 46, 46, 49, 49, 50, 50, 52, 52, 70, 70, 72, 72, 73, 73, 76, 76, 76, 76, 85, 85, 90, 90, 104, 104, 115, 115, 124, 124, 132, 132, 136, 136, 140, 140, 156, 156, 161, 161, 163, 163, 175, 175, 179, 179, 185, 185, 187, 187, 189, 189, 195, 195]}, "(0, ζ, 0)": {"ζ = 0": [0, 0, 0, 30, 40, 41, 43, 45, 47, 49, 49, 49, 53, 54, 56, 58, 64, 66, 69, 71, 73, 74, 78, 78, 80, 81, 85, 85, 87, 94, 97, 99, 107, 112, 119, 131, 134, 134, 137, 138, 139, 147, 155, 156, 157, 161, 161, 162, 166, 172, 174, 182, 184, 185, 185, 187, 187, 193, 195, 200], "ζ = 1/4*": [34, 36, 42, 48, 49, 51, 54, 55, 56, 57, 59, 61, 68, 69, 69, 70, 71, 73, 73, 76, 77, 77, 78, 79, 80, 85, 87, 92, 93, 100, 101, 107, 113, 116, 119, 129, 131, 131, 134, 136, 140, 143, 152, 153, 158, 160, 161, 162, 167, 170, 171, 179, 179, 182, 185, 189, 189, 189, 192, 194], "ζ = 1/2": [46, 46, 52, 52, 53, 53, 58, 58, 64, 64, 66, 66, 68, 68, 70, 70, 72, 72, 73, 73, 83, 83, 83, 83, 88, 88, 89, 89, 108, 108, 118, 118, 125, 125, 126, 126, 136, 136, 138, 138, 145, 145, 147, 147, 158, 158, 163, 163, 169, 169, 170, 170, 180, 180, 182, 182, 187, 187, 188, 188]}, "(0, 0, ζ)": {"ζ = 0": [0, 0, 0, 30, 40, 41, 43, 45, 47, 49, 49, 49, 53, 54, 56, 58, 64, 66, 69, 71, 73, 74, 78, 78, 80, 81, 85, 85, 87, 94, 97, 99, 107, 112, 119, 131, 134, 134, 137, 138, 139, 147, 155, 156, 157, 161, 161, 162, 166, 172, 174, 182, 184, 185, 185, 187, 187, 193, 195, 200], "ζ = 1/4*": [13, 14, 27, 31, 39, 40, 40, 44, 44, 47, 50, 52, 52, 55, 58, 62, 63, 65, 68, 70, 72, 75, 78, 78, 78, 81, 84, 86, 89, 94, 95, 97, 101, 115, 125, 131, 133, 136, 136, 139, 141, 146, 156, 157, 157, 161, 162, 163, 164, 168, 180, 185, 185, 185, 187, 187, 188, 193, 194, 201], "ζ = 1/2": [25, 25, 27, 27, 39, 39, 45, 45, 48, 48, 51, 51, 54, 54, 61, 61, 63, 63, 68, 68, 71, 71, 77, 77, 78, 78, 86, 86, 91, 91, 96, 96, 107, 107, 131, 131, 134, 134, 140, 140, 143, 143, 156, 156, 161, 161, 162, 162, 165, 165, 185, 185, 185, 185, 187, 187, 192, 192, 198, 198]}}, "density_of_states": {"bin_width_cm-1": 20, "percent_of_modes": [0, 3, 15, 19, 12, 6, 12, 9, 10, 14, 0]}, "mean_frequency_cm-1": 111, "mean_frequency_by_element_cm-1": {"Ba": 73, "Zn": 128, "Sb": 112}, "debye_temperature_of_the_mean_frequency_K": 212, "widest_gap_cm-1": 0, "zero_point_energy_meV_per_atom": 20.6, "vibrational_free_energy_meV_per_atom": {"50 K": 19, "100 K": 12, "200 K": -16, "298 K": -56, "600 K": -224, "1000 K": -505}, "vibrational_entropy_J_per_K_mol_atoms": {"50 K": 7.8, "100 K": 19.1, "200 K": 34.3, "298 K": 43.9, "600 K": 61.1, "1000 K": 73.7}, "isochoric_heat_capacity_J_per_K_mol_atoms": {"50 K": 12.4, "100 K": 19.9, "200 K": 23.4, "298 K": 24.2, "600 K": 24.8, "1000 K": 24.9}, "isochoric_specific_heat_at_298_K_J_per_g_K": 0.237, "mean_on_site_force_constant_N_per_m": {"Ba": 48, "Zn": 73, "Sb": 109}, "rms_displacement_along_one_axis_at_298_K_Å": {"Ba": 0.121, "Zn": 0.123, "Sb": 0.107}, "rms_displacement_along_one_axis_at_0_K_Å": {"Ba": 0.044, "Zn": 0.051, "Sb": 0.04}, "rms_displacement_by_axis_at_298_K_Å": {"Ba": {"a": 0.137, "b": 0.111, "c": 0.114}, "Zn": {"a": 0.127, "b": 0.123, "c": 0.12}, "Sb": {"a": 0.111, "b": 0.107, "c": 0.101}}}, "structure": {"cell": {"a": 10.523, "b": 4.495, "c": 11.578}, "sites": [["Ba", "4c", 0.2452, 0.25, 0.1775], ["Zn", "4c", 0.0516, 0.25, 0.8801], ["Zn", "4c", 0.0975, 0.25, 0.4513], ["Sb", "4c", 0.3501, 0.25, 0.4628], ["Sb", "4c", 0.476, 0.25, 0.8385]], "relaxed_in": "r²SCAN+rVV10", "starting_structure": "a calculated one from the Materials Project"}, "ground_state": {"method": "r²SCAN+rVV10", "program": "dft", "energy_above_hull_meV_per_atom": 0, "magnetic_order": "none"}, "notes_on_the_results": {"notes": ["The zone's boundary is listed only where a wave doubles the cell. The softest mode there has 48% of its kinetic energy on Sb, 27% on Ba and 25% on Zn, and moves the atoms mostly along c.", "The spectrum has no gap wider than 6 cm⁻¹.", "It's calculated as a metal, without LO–TO splitting, so if the real crystal has a gap, the top of each band of modes may be too low.", "The remaining notes are on the crystal's structure and ground state.", "Learned potentials relaxed some other structures of this formula and put them higher, and DFT didn't calculate them, so one may still be lower.", "In r²SCAN+rVV10, a gap as narrow as this crystal's is often half the real one, or less."]}, "run_times": {"this_property": ["r²SCAN+rVV10 single point, 104 runs: from 20 s (20 atoms, 96 k-points) to 6.4 min (40 atoms, 128 k-points) on 16 vCPUs (AMD EPYC), summing to 3.8 h.", "phonopy, phonon spectrum and thermal properties from given force constants (20 atoms): 3 s on 4 vCPUs (AMD EPYC).", "phonopy, phonon density of states from given force constants (20 atoms): 2 s on 4 vCPUs (AMD EPYC).", "phonopy, phonon dispersion from given force constants (20 atoms): 2 s on 4 vCPUs (AMD EPYC).", "Together these used 60 vCPU-hours."]}}